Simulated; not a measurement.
{"formula": "Zr3Sn2Se8", "space_group": "C2/m", "property": "point defect", "of": {"defect": "interstitial H"}, "method": {"name": "HSE06 supercell at one k-point, with the atoms held where r²SCAN+rVV10 left them after a search in PBEsol, and corrected for its size", "program": "VASP 6.6.1, with our DFT code for the band gap and the permittivities, and pydefect 0.10.1 for the correction", "known_error": "Hydrogen's levels were 0.09 eV from measured ones on average in eight semiconductors."}, "notes": ["Charges from +1 to −1 were calculated, in a supercell of 52 atoms whose images lie 10.2 Å apart. There, at one mean-value k-point, away from Γ, VASP relaxed eleven defect structures with PBEsol, and then, with r²SCAN+rVV10, the best at each charge that the defect held. A relaxation stops, often at its first step in the second functional, once it is predicted to gain under 4 meV more in the first or 8 meV in the second, and that gain is counted. One that runs out of steps may have up to 50 meV left. The size correction (after Kumagai and Oba) uses a static permittivity of 35 to 97 by axis.", "VASP then ran HSE06 on three of the defect's structures and on the perfect cell, with the atoms held. Those are the states that were stable in r²SCAN or might become so, and the hybrid hasn't tested any other charge. The valence-band top is the perfect cell's highest level, moved by r²SCAN's step from its k-point to the true top, and the gap of 0.9 eV is HSE06's by our DFT code. These values leave out spin–orbit coupling, which hardly changes the ground state's gap.", "Only its likeliest places were calculated, so a lower one may have been missed. Only the nearest neighbours are listed, so longer bonds may be left out.", "A shallow level's depth isn't the hybrid's own, since the model takes its mass and permittivity from the study in r²SCAN."], "caution": "The crystal's structure or ground state is in some doubt; see the notes after the results.", "values": {"host_band_gap_eV": 0.9, "stable_charges": [1, 0], "transition_levels": [{"charges": "+1/0", "above_valence_band_eV": 0.9, "below_conduction_band_eV": 0.0, "kind": "shallow donor"}]}, "structure": {"cell": {"a": 14.494, "b": 7.68, "c": 6.749, "beta": 107.25}, "sites": [["Zr", "2a", 0, 0, 0], ["Zr", "4h", 0, 0.2623, 0.5], ["Sn", "4i", 0.2513, 0, 0.8341], ["Se", "4i", 0.1093, 0, 0.3982], ["Se", "4i", 0.3835, 0, 0.5614], ["Se", "8j", 0.1119, 0.2426, 0.9013]], "relaxed_in": "r²SCAN+rVV10", "starting_structure": "a calculated one from the Alexandria database"}, "ground_state": {"method": "r²SCAN+rVV10", "program": "our DFT code", "energy_above_hull_meV_per_atom": 82, "magnetic_order": "none"}, "notes_on_the_results": {"notes": ["As the Fermi level rises through the gap, the defect's charge goes from +1 to 0. (+1/0) is shallow: no deeper state of its electron was found, and a hydrogen-like model with a calculated band mass of 0.4 free-electron masses binds it by under 0.01 eV. No negative state was found to be stable in the gap (though the crossing (+1/−1) lies only 0.06 eV inside the conduction band).", "Counting from the valence-band top, the study from r²SCAN+rVV10's energies, in the same gap, has (+1/−1) at 0.81 eV.", "At a charge of +1, it has 1 Se at 1.48 Å.", "The remaining notes are on the crystal's structure and ground state.", "At its size, the gap in r²SCAN+rVV10 is typically 20 to 40% too narrow, by our tests, and can be under half the real one."]}, "run_times": {"this_property": ["Our DFT code, r²SCAN single point, 2 runs (13 atoms): 13 s (30 k-points) and 20 s (120 k-points) on 4 vCPUs (Intel Xeon).", "Our DFT code, r²SCAN single point with band energies, 2 runs (13 atoms, 72 k-points): 12 s (bands at 37 k-points) and 16 s (bands at 117 k-points) on 16 vCPUs (AMD EPYC).", "Our DFT code, r²SCAN single point with band energies, 2 runs (13 atoms): 17 s (60 k-points, bands at 4 k-points) and 19 s (72 k-points, bands at 17 k-points) on 4 vCPUs.", "Our DFT code, HSE06 single point with band energies (13 atoms, 48 k-points, bands at 3 k-points): 7.1 min on 16 vCPUs (Intel Xeon).", "Our DFT code, r²SCAN DFPT Γ-point phonons, permittivity and Born charges with their ground state (13 atoms, 72 k-points, 252-point k-mesh for the density and further k-points of its own for the field's response): 5.4 min on 16 vCPUs (Intel Xeon).", "pydefect, finite-size charge corrections, 13 runs: 2 to 3 s each on 4 vCPUs, summing to 33 s.", "Its runs, timed or not, include those on the perfect crystal, and the semilocal search for the defect's structures."]}}